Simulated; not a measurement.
{"film": "Ru", "face": "Ru(10-15)", "precursor": "Ru(dmbd)(CO)3", "co_reactants": ["O3", "H2"], "abbreviations": {"dmbd": "2,3-dimethylbutadiene, C6H10"}, "about": "A calculated cycle of thermal atomic layer deposition (ALD), in growth on one face of the film itself, so it says nothing of nucleation on another material. Its values are calculated, and use a measurement only where they say so. The precursor and the process may never have been tried, and volatility wasn't calculated. * marks an adsorbed species, (g) a gas and (s) a solid. Formulas show which atoms are joined, and no multiple bonds.", "caveat": "In rev-vdW-DF2's tests of this slab with Cl, CO and an adatom, a finer k-mesh than the energies' moved an energy of adsorption by up to 0.01 eV (0.6%), a wider cell (where the site was the same) by 0.01 eV (0.6%), and more held layers by 0.13 eV (7.0%), where the percentages are of those energies' mean size.", "series": ["Thermal ALD on Ru(10-15) with O3 and then H2, in which the metal's precursor changes", "Thermal ALD on Ru(10-15) from Ru(dmbd)(CO)3, in which the co-reactant changes", "Thermal ALD from Ru(dmbd)(CO)3 and O3 and then H2, in which the film or its face changes"], "conditions": "Ru(dmbd)(CO)3 at 10 Pa for 2 s, then O3 at 100 Pa for 10 s, then H2 at 100 Pa for 10 s, each followed by 5 s in vacuum.", "method": {"slab": "The slab was cut from the crystal at rev-vdW-DF2's lattice (a = 2.711, c = 4.276 Å), and is 7.2 Å thick, with its lowest 50% of atoms held. It has narrow (0001) terraces, between steps of both close-packed sorts.", "dft": "Plane-wave PAW DFT in our DFT code. Each adsorbed fragment and each step was calculated alone on a slab about 11 to 14 Å wide. Learned potentials proposed poses and paths, and rev-vdW-DF2 gave the structures and the adsorbates' harmonic vibrations. r²SCAN+rVV10, optB88-vdW and RPBE are single points on those. optB88-vdW is close kin to rev-vdW-DF2, so their agreement shows little. RPBE has no dispersion, and can leave a molecule unbound on those structures, which acts as a false barrier to its landing, so its kinetics means little for bulky precursors.", "network": "The steps were listed by rule: the loss of each ligand, the scissions of small fragments, chosen transfers of H and of ligands, and the ways to volatile products. A step outside that list may be faster. A metal complex or silane that any of our cycles doses is taken only in the pose in which it lands, even where a step makes it on the face. Some have a form that is lower by 0.2 to about 2 eV, so such a step can be far too slow. A larger ligand breaks down only by the one or two routes that a rough search with the learned potential PET-MAD found easiest, and takes H in one order. That choice matters: for one Ru precursor, adding other cycles' carbon fragments cut the growth 7 to 600 times, and the precursor's own deposition thousands of times.", "rates": "Harmonic transition-state theory, on the adsorbates' own modes less a saddle's lowest, with those under 50 cm⁻¹ raised to that, and ideal gases with their full entropy. There's no tunnelling, and equivalent paths count once. Diffusion and a molecule's landing in its adsorbed state are assumed to have no barrier. An atom joins or leaves a solid, with no barrier, as a bare adatom. On a flat face a lone one usually lies well above the solid, so the last ligand may leave more easily at a real step or island. A metal atom can also do so with one of the face's O, as at a kink, and in a further run with one halogen. Either can give etching, which may or may not be real. Where DFT's layers of a compound film's own elements, or of Al or Zn, gather into islands, atoms also pass straight between those and the solids, which can speed etching as well as growth, though a step's values are a lone adatom's. Other atoms first have to leave theirs.", "simulation": "Our own mean-field rate equations, with 15 sites a nm² and nothing fitted to measurements, ran from the clean face for up to 100 cycles. Residues can go on building up for thousands, so even a growth that isn't marked as still changing may later fall, or stop. By-products never return, one with a metal, Si or B but no C or H leaves no faster than its vapour pressure in that functional allows (where it isn't also a reactant, and the calculated solids and 100 Pa of O2 can make it up; RPBE's is often many powers of ten above the others', and can give false etching), and the face keeps its structure. In a cycle, residues stay on top and block the face, and a solid that their chemical potentials favour is only noted. The precursor was also run by itself, on the steps that all its cycles on this face share, and once more with its metal's carbides, nitrides, oxides and phosphides free to grow and one atomic layer of the film within reach. Any carbon of its own can also become graphite, with no barrier, in a third such run, and in no other. In those three its own O, and its N except on a nitride, are crowded as its other fragments are. No other solid has a surface of its own, so the model can miss the growth of an oxide that ends a real window. The cycles ended sooner only where they repeated exactly, or were very slow to integrate. Any others are marked as still changing if their deposit varied by over 5% plus 0.005 atoms a nm² in the last 30, unless they swing. A swing's mean can depend on the time steps. Bare foreign adatoms that are under 1e-20 a site name no solid, unless the face also holds islands of them, or bare carbon chains.", "crowding": "A fragment's binding weakens as in DFT's layers of it, or of one with the same two or more atoms other than H, and steeply beyond the densest, which a small cell can make too sharp for a large ligand. Any other, and NH3, is raised by the layer's spreading pressure times its van der Waals footprint, and if it's volatile by at most its binding. Any attraction in DFT's layers is left out, unless single atoms gather into islands. A gas with a calculated vapour pressure counts as volatile above 1e-4 Pa, a sharp switch that can itself start or stop the growth. Only this cycle's own layers lend their curves, so another cycle on this face may crowd the same fragment differently. A molecule that may lie on top of the layer takes almost no room, so one that evaporates slowly can pile up past a layer. A metal complex's saddle is raised as its reactants are, and any other by the mean of its two sides. There are no hydrogen bonds between unlike species, so NH3 and H2O are hindered too much. In 5678 of our rev-vdW-DF2 calculations of a fragment or a saddle in a layer of another, made after this rule was chosen, the mean rise was 0.52 eV, and 0.80 eV by this rule, whose mean error was 0.50 eV (77% of the rises' mean size). 40% of those layers were of O, CO, Cl or F, and 75% on pure metals. A full layer can jam, since a step's products need their whole size in it, which can give a false lack of growth. Growth can be very sensitive to those sizes: making one residue 7% smaller cut one cycle's a hundredfold, and giving fragments that differ only in H their own sizes, in place of one, moved some onsets by over 200 K, in several functionals alike. The model also assumes that H crowds only H, that bare metal atoms crowd only each other, that a co-reactant's own O, N, halogen, Si, B, Al or Zn species crowd only each other (but for O beside a halide or oxide precursor), and that all the rest crowd each other. In DFT's layers those groups do crowd each other. The assumption stands in for a real layer's defects and for reactions on top of it, so the groups' amounts can add up to more than a real face holds. One further run has a single group. Where a layer was calculated in two cells, and its lone fragment binds more strongly in the wider one than in the narrower, that gain is left out, as is any smaller repulsion. Here an adsorbed metal atom with two or more O and nothing else is crowded as those O are, since by its footprint it would take the place of a layer of O. DFT's few cells of such oxides among O crowd them less than that, so their escape may be underestimated."}, "checks_against_measurements": ["This model missed our pass mark against published processes (70% of each outcome right, and temperatures within 50 K, better than guessing their median and 75% in order). So did an earlier version, whose cases guided its changes. It ran at its own doses, on flat faces, and is fitted to no case, but wasn't built blind to any. Growth counted, self-limited or not, at any temperature that the paper tried, unless one foreign solid stayed favoured. The figures are rev-vdW-DF2's. Its new cases are too few for a pass. Of 6 processes that grew the metal, it grew it in 3, but all of those are just old cases with one more dose. In 6 that grew an oxide or a nitride, it grew no metal, but nothing else either. For 7 precursors, its temperatures of decomposition were a mean 219 K from the published ones (42% of the absolute temperature; +162 K with its sign), or 120 K (23%; +40 K) if their carbon can become graphite, against 85 K for guessing their median. Many of the published ones are only upper bounds, and one is disputed. On the old cases, which are no test of the changes, it grew the metal in 19 of the 24 that did (RPBE in 4, and rev-vdW-DF2 in 2 if every adsorbate crowds every other), and wrongly in 3 of the 11 that didn't. It was off by 78 K (16%; +58 K) in 18 lowest reported temperatures of growth, against 47 K for guessing, and by 267 K (50%; +255 K) in 8 of decomposition, or 126 K (24%; +37 K) with graphite, against 86 K. Temperatures outside 50 to 650 °C count as those ends, and without graphite 9 of the 15 precursors didn't decompose below 650 °C. Most of the processes that grew the metal burn the ligands of Ru, Rh or Ir, and none confirms the model's growth from a chloride, or of a silicide or an aluminide.", "Against the tabulated enthalpies of 26 whole reactions of 12 precursors (halides, carbonyls and RuO₄), for each molecule of precursor, the mean absolute error was 1.57 eV (47% of the mean size) in rev-vdW-DF2, 1.59 (47%) in r²SCAN+rVV10, 1.94 (57%) in optB88-vdW and 1.76 (52%) in RPBE. Every one was too far uphill in every method, so the methods' spread doesn't show this error. VASP repeated three of them in all but RPBE, and was a further 0.05 to 0.36 eV uphill (2% to 13% of the error). In rev-vdW-DF2, 93 differences between them of over 0.3 eV (5.1 on average) were 15% off, and 95% had the right sign. So rev-vdW-DF2 missed our pass mark (0.5 eV and 15%). For 3 that burn two precursors' ligands, the mean absolute error was 5.53 eV (8.9% of the mean size) in rev-vdW-DF2, 4.46 (7.1%) in r²SCAN+rVV10, 5.67 (9.1%) in optB88-vdW and 4.88 (7.8%) in RPBE. So rev-vdW-DF2 missed our pass mark (the same).", "Against 15 barriers of small molecules on Ru, Rh, Ir and NiAl, derived from measurements (three are those of functionals that match molecular beams, one of them RPBE), the mean absolute error was 0.41 eV (46% of the mean size) in rev-vdW-DF2, 0.50 (55%) in r²SCAN+rVV10, 0.35 (39%) in optB88-vdW and 0.16 (18%) in RPBE. On average rev-vdW-DF2 put the 7 from the gas 0.56 eV (77%) too low, the 5 splittings on the surface 0.29 eV (31%) too low and the 3 recombinations 0.28 eV (22%) too high. In rev-vdW-DF2, 29 differences between them of over 0.2 eV (0.87 on average) were 58% off, and 86% had the right sign. So rev-vdW-DF2 missed our pass mark (0.2 eV and 25%, with differences under 50% off and 85% right in sign). RPBE met it. Trends between faces are barely tested. No measured case had a halogen, a precursor or a large ligand, or was on Mo or a silicide.", "Against 9 binding energies of H, O and small molecules on Ru, Rh and Ir, derived from measurements, the mean absolute error was 0.33 eV (29% of the mean size) in rev-vdW-DF2, 0.49 (43%) in r²SCAN+rVV10, 0.33 (29%) in optB88-vdW and 0.29 (25%) in RPBE. In rev-vdW-DF2, all of them were too strong. RPBE's error is mostly that of NH₃ and two alkanes, which it binds too weakly or not at all. In rev-vdW-DF2, 7 differences between them of over 0.2 eV (0.61 on average) were 25% off, and 100% had the right sign. So rev-vdW-DF2 missed our pass mark (0.2 eV and 25%, with differences under 50% off and 85% right in sign). Trends between faces are barely tested. No measured case had a halogen, a precursor or a large ligand, or was on Mo or a compound."], "this_network": {"fragments": 88, "steps": {"with a saddle": 159, "with no saddle on their lowest proposed path": 3, "with an estimated top": 2}, "layers": 11}, "how_steps_are_given": "Each functional's list is the reaction energy and the barrier (electronic, in eV), and log10 of the rate constant per second at 200, 300 and 400 °C. All are for the bare face, and count from reactants that lie apart, so crowding changes them. A rate is the constant times each reactant's coverage, and a landing's is for one site at its dose's pressure. The bonds and the prefactor are rev-vdW-DF2's, and the prefactor goes with the electronic barrier at 300 °C. The lists of fastest steps rank only scissions, chosen transfers and desorption, and not additions or most other reverse steps, which may be faster.", "cycle": {"simulation": "rev-vdW-DF2's at 275 °C", "outcome": "self-limited growth", "its last cycle's balance for each Ru atom, to two figures, without traces but with side reactions, which an endless supply of gas can make huge": "Ru(dmbd)(CO)3(g) + 5.1e+06 O3(g) → Ru(s) + 5.5 CO2(g) + 3.3 CO(g) + 0.13 H2(g) + 7.6e+06 O2(g) + 4.7 H2O(g)", "route": "One closed route along that cycle's net flows, for one unit of Ru. Others run beside it, so its net reaction needn't be the balance. On balance this route takes up no H2.", "net": {"reaction": "Ru(dmbd)(CO)3(g) + 17/3 O3(g) → Ru(s) + 6 CO2(g) + 3 CO(g) + 5 H2O(g)", "electronic energy, and free energy at 200, 300 and 400 °C with each gas at 1 bar, in eV": {"rev-vdW-DF2": [-39.72, -44.56, -45.57, -46.58], "r²SCAN+rVV10": [-41.94, -46.78, -47.8, -48.8], "optB88-vdW": [-40.01, -44.85, -45.87, -46.87], "RPBE": [-40.45, -45.29, -46.3, -47.31]}, "agreement": "The functionals agree on the sign at 300 °C, where they differ by up to 2.23 eV, or 5% of its mean size.", "by_other_methods": {"about": "Enthalpy at 298 K, partly from measurement. The gases and the solid's free atoms are in each method, in Gaussians, with rev-vdW-DF2's vibrations. The atoms condense by their elements' measured enthalpies of sublimation (CRC Handbook, 2000), and a compound forms from its elements in rev-vdW-DF2. It has no spin–orbit coupling, whose lowering of a heavy atom would put deposition further downhill. No rate or simulation uses it. Against the tabulated enthalpies of 12 reductions of gaseous halides and oxides by H₂, the mean absolute error was 0.46 eV (20% of the mean size) in ωB97M-V, 0.55 (23%) in ωB97M(2) and 0.35 (15%) in CCSD(T). So ωB97M-V missed our pass mark (0.5 eV and 15%). On the 26 reactions by which the slabs' methods were checked, the mean absolute error was 0.72 eV (21% of the mean size) in ωB97M-V, 0.85 (25%) in ωB97M(2) and 0.32 (9.4%) in CCSD(T). On the 3 that burn ligands, the mean absolute error was 1.68 eV (2.7% of the mean size) in ωB97M-V, 1.68 (2.7%) in ωB97M(2) and 0.32 (2.1%) in CCSD(T) (on the 1 that gave a value). No scored case had Rh or Ir.", "enthalpy_at_25_°C_eV": {"CCSD(T)": -44.3, "ωB97M-V": -45.99, "ωB97M(2)": -44.98}}}, "doses": [{"dose": "Ru(dmbd)(CO)3", "sum": "Ru(dmbd)(CO)3(g) → Ru(s) + 3 CO(g) + 5 H2(g) + 3 C2*", "steps": [{"step": "Ru(dmbd)(CO)3(g) → Ru(dmbd)(CO)3*", "rev-vdW-DF2": [-4.85, 0.0, 3.7, 3.7, 3.6], "r²SCAN+rVV10": [-5.6, 0.0, 3.7, 3.7, 3.6], "optB88-vdW": [-4.67, 0.0, 3.7, 3.7, 3.6], "RPBE": [-1.89, 0.0, 3.7, 3.7, 3.6]}, {"step": "Ru(dmbd)(CO)3* → Ru(CH3C(CH2)C(CH2)CH2)(CO)3* + H*", "rev-vdW-DF2": [-0.22, 0.42, 9.3, 9.9, 10.3], "r²SCAN+rVV10": [-0.27, 0.39, 9.6, 10.1, 10.4], "optB88-vdW": [-0.06, 0.55, 7.9, 8.7, 9.2], "RPBE": [0.64, 6.9, 7.9, 8.6], "bonds_at_the_saddle": "C–H 1.47 Å", "log10_prefactor": 13.5}, {"step": "Ru(CH3C(CH2)C(CH2)CH2)(CO)3* → Ru(CO)3* + CH3C(CH2)C(CH2)CH2*", "note": "Its top isn't a converged saddle, but is held where a learned potential's was.", "rev-vdW-DF2": [-0.92, 0.0, 13.0, 13.1, 13.1], "r²SCAN+rVV10": [-1.01, 0.0, 13.0, 13.1, 13.1], "optB88-vdW": [-1.03, 0.0, 13.0, 13.1, 13.1], "RPBE": [-1.57, 0.0, 13.0, 13.1, 13.1], "log10_prefactor": 13.1}, {"step": "CH3C(CH2)C(CH2)CH2* → CH3C(CH)C(CH2)CH2* + H*", "rev-vdW-DF2": [-0.15, 0.59, 7.8, 8.7, 9.3], "r²SCAN+rVV10": [-0.16, 0.67, 7.0, 8.0, 8.8], "optB88-vdW": [-0.08, 0.63, 7.3, 8.3, 9.0], "RPBE": [-0.06, 0.72, 6.4, 7.6, 8.4], "bonds_at_the_saddle": "C–H 1.62 Å", "log10_prefactor": 13.9}, {"step": "CH3C(CH)C(CH2)CH2* → CH3C(C)C(CH2)CH2* + H*", "rev-vdW-DF2": [-0.64, 0.16, 12.6, 12.8, 12.9], "r²SCAN+rVV10": [-0.74, 0.11, 13.0, 13.1, 13.1], "optB88-vdW": [-0.61, 0.23, 11.9, 12.2, 12.3], "RPBE": [-0.49, 0.33, 10.8, 11.3, 11.6], "bonds_at_the_saddle": "C–H 1.42 Å", "log10_prefactor": 14.2}, {"step": "CH3C(C)C(CH2)CH2* → CH3C(C)C(CH)CH2* + H*", "rev-vdW-DF2": [0.21, 1.02, 3.3, 5.0, 6.2], "r²SCAN+rVV10": [0.15, 1.09, 2.6, 4.4, 5.7], "optB88-vdW": [0.42, 1.1, 2.5, 4.4, 5.7], "RPBE": [0.33, 1.04, 3.1, 4.8, 6.1], "bonds_at_the_saddle": "C–H 1.64 Å", "log10_prefactor": 14.0}, {"step": "CH3C(C)C(CH)CH2* → CH3C(C)C(C)CH2* + H*", "rev-vdW-DF2": [-0.82, 0.01, 13.0, 13.1, 13.1], "r²SCAN+rVV10": [-0.87, 0.01, 13.0, 13.1, 13.1], "optB88-vdW": [-0.86, 0.01, 13.0, 13.1, 13.1], "RPBE": [-0.84, 0.01, 13.0, 13.1, 13.1], "bonds_at_the_saddle": "C–H 1.41 Å", "log10_prefactor": 13.1}, {"step": "CH3C(C)C(C)CH2* → CH2C(C)C(C)CH2* + H*", "rev-vdW-DF2": [-0.15, 0.79, 5.8, 7.1, 7.9], "r²SCAN+rVV10": [-0.23, 0.79, 5.7, 7.0, 7.8], "optB88-vdW": [-0.09, 0.86, 5.0, 6.4, 7.3], "RPBE": [0.11, 1.03, 3.3, 4.9, 6.1], "bonds_at_the_saddle": "C–H 1.55 Å", "log10_prefactor": 14.0}, {"step": "CH2C(C)C(C)CH2* → 2 CH2CC*", "rev-vdW-DF2": [-0.51, 0.89, 4.3, 5.9, 7.0], "r²SCAN+rVV10": [-0.59, 0.98, 3.3, 5.1, 6.4], "optB88-vdW": [-0.54, 0.87, 4.5, 6.1, 7.2], "RPBE": [-0.68, 0.81, 5.1, 6.6, 7.6], "bonds_at_the_saddle": "C–C 1.98 Å", "log10_prefactor": 13.7}, {"step": "Ru(CO)3* → Ru(CO)2* + CO*", "rev-vdW-DF2": [-0.32, 0.03, 12.9, 13.0, 13.0], "r²SCAN+rVV10": [-0.32, 0.05, 12.7, 12.8, 12.9], "optB88-vdW": [-0.2, 0.03, 13.0, 13.0, 13.1], "RPBE": [-0.12, 0.01, 13.0, 13.1, 13.1], "bonds_at_the_saddle": "Ru–C 2.19 Å", "log10_prefactor": 13.3}, {"step": "Ru(CO)2* → Ru(CO)* + CO*", "rev-vdW-DF2": [-0.23, 0.05, 11.8, 12.0, 12.0], "r²SCAN+rVV10": [-0.3, 0.03, 12.1, 12.2, 12.2], "optB88-vdW": [-0.16, 0.02, 12.1, 12.2, 12.2], "RPBE": [0.05, 0.05, 11.8, 11.9, 12.0], "bonds_at_the_saddle": "Ru–C 2.24 Å", "log10_prefactor": 12.4}, {"step": "CH2CC* → CHCC* + H*", "times": "2", "rev-vdW-DF2": [0.16, 0.85, 5.6, 7.0, 8.0], "r²SCAN+rVV10": [0.1, 0.86, 5.6, 7.0, 8.0], "optB88-vdW": [0.21, 0.94, 4.7, 6.3, 7.4], "RPBE": [0.24, 0.93, 4.9, 6.4, 7.5], "bonds_at_the_saddle": "C–H 1.56 Å", "log10_prefactor": 14.5}, {"step": "CHCC* → C2* + CH*", "times": "2", "rev-vdW-DF2": [-0.59, 1.07, 2.0, 3.9, 5.2], "r²SCAN+rVV10": [-0.72, 1.1, 1.6, 3.6, 5.0], "optB88-vdW": [-0.48, 1.13, 1.3, 3.3, 4.8], "RPBE": [-0.44, 1.18, 0.7, 2.9, 4.4], "bonds_at_the_saddle": "C–C 2.01 Å", "log10_prefactor": 13.3}, {"step": "Ru(CO)* → Ru* + CO*", "rev-vdW-DF2": [-0.05, 10.5, 10.8, 11.1], "r²SCAN+rVV10": [-0.1, 10.5, 10.8, 11.1], "optB88-vdW": [-0.01, 10.5, 10.9, 11.1], "RPBE": [0.27, 0.27, 9.6, 10.1, 10.5], "bonds_at_the_saddle": "Ru–O 2.94 Å", "log10_prefactor": 12.5}, {"step": "CO* → CO(g)", "times": "3", "rev-vdW-DF2": [2.17, 2.17, -6.0, -2.1, 0.7], "r²SCAN+rVV10": [2.4, 2.4, -8.5, -4.1, -1.1], "optB88-vdW": [2.03, 2.03, -4.6, -0.9, 1.7], "RPBE": [1.42, 1.42, 2.0, 4.5, 6.3], "log10_prefactor": 17.0}, {"step": "CH* → C* + H*", "times": "2", "rev-vdW-DF2": [-0.01, 0.87, 5.1, 6.5, 7.5], "r²SCAN+rVV10": [-0.07, 0.88, 5.0, 6.5, 7.5], "optB88-vdW": [0.03, 0.93, 4.4, 6.0, 7.1], "RPBE": [0.01, 0.92, 4.6, 6.1, 7.2], "bonds_at_the_saddle": "C–H 1.57 Å", "log10_prefactor": 14.2}, {"step": "2 C* → C2*", "rev-vdW-DF2": [-0.15, 1.61, -4.4, -1.4, 0.7], "r²SCAN+rVV10": [-0.09, 1.7, -5.4, -2.3, 0.0], "optB88-vdW": [-0.25, 1.46, -2.9, -0.1, 1.8], "RPBE": [-0.17, 1.54, -3.7, -0.8, 1.2], "bonds_at_the_saddle": "C–C 2.25 Å", "log10_prefactor": 12.7}, {"step": "2 H* → H2*, with no saddle by assumption", "times": "5", "note": "Many starts of H2* fell apart as they relaxed on the learned potential PET-MAD, so the simulation lets it split and rejoin with no saddle, beside any path that has one. DFT didn't test that.", "reaction_energy_eV": {"rev-vdW-DF2": 0.68, "r²SCAN+rVV10": 0.75, "optB88-vdW": 0.67, "RPBE": 0.64}}, {"step": "H2* → H2(g)", "times": "5", "rev-vdW-DF2": [0.61, 0.61, 7.9, 9.0, 9.7], "r²SCAN+rVV10": [0.76, 0.76, 6.3, 7.6, 8.5], "optB88-vdW": [0.55, 0.55, 8.5, 9.5, 10.1], "RPBE": [0.41, 0.41, 10.0, 10.7, 11.1], "log10_prefactor": 14.3}, {"step": "Ru* → Ru(s)", "reaction_energy_eV": {"rev-vdW-DF2": -0.42, "r²SCAN+rVV10": -0.42, "optB88-vdW": -0.39, "RPBE": -0.36}}]}, {"dose": "O3", "sum": "17/3 O3(g) + 3 C2* → 6 CO2(g) + 5 O*", "steps": [{"step": "O3(g) → O3*", "times": "17/3", "rev-vdW-DF2": [-4.0, 0.0, 5.1, 5.0, 5.0], "r²SCAN+rVV10": [-4.37, 0.0, 5.1, 5.0, 5.0], "optB88-vdW": [-4.08, 0.0, 5.1, 5.0, 5.0], "RPBE": [-3.33, 0.0, 5.1, 5.0, 5.0]}, {"step": "O3* → O2* + O*, with no saddle by assumption", "times": "17/3", "note": "Many starts of O3* fell apart as they relaxed on the learned potential PET-MAD, so the simulation lets it split and rejoin with no saddle, beside any path that has one. DFT didn't test that.", "reaction_energy_eV": {"rev-vdW-DF2": -3.34, "r²SCAN+rVV10": -3.54, "optB88-vdW": -3.36, "RPBE": -3.2}}, {"step": "O2* → 2 O*, with no saddle by assumption", "times": "17/3", "note": "Many starts of O2* fell apart as they relaxed on the learned potential PET-MAD, so the simulation lets it split and rejoin with no saddle, beside any path that has one. DFT didn't test that.", "reaction_energy_eV": {"rev-vdW-DF2": -3.57, "r²SCAN+rVV10": -3.83, "optB88-vdW": -3.57, "RPBE": -3.41}}, {"step": "C2* + O* → CCO*", "times": "3", "rev-vdW-DF2": [0.94, 2.08, -9.1, -5.3, -2.5], "r²SCAN+rVV10": [1.05, 2.27, -11.1, -6.9, -3.9], "optB88-vdW": [0.93, 2.06, -9.0, -5.1, -2.4], "RPBE": [0.85, 2.01, -8.4, -4.7, -2.0], "bonds_at_the_saddle": "C–O 1.93 Å", "log10_prefactor": 13.0}, {"step": "CCO* → CO* + C*", "times": "3", "rev-vdW-DF2": [-0.47, 0.57, 8.2, 9.2, 9.9], "r²SCAN+rVV10": [-0.55, 0.64, 7.4, 8.6, 9.4], "optB88-vdW": [-0.4, 0.54, 8.5, 9.5, 10.2], "RPBE": [-0.33, 0.44, 9.6, 10.4, 10.9], "bonds_at_the_saddle": "C–C 1.89 Å", "log10_prefactor": 14.2}, {"step": "C* + O* → CO*", "times": "3", "rev-vdW-DF2": [0.33, 1.22, -0.2, 2.0, 3.6], "r²SCAN+rVV10": [0.4, 1.34, -1.5, 1.0, 2.7], "optB88-vdW": [0.28, 1.19, 0.2, 2.4, 3.9], "RPBE": [0.35, 1.28, -0.9, 1.5, 3.2], "bonds_at_the_saddle": "C–O 1.93 Å", "log10_prefactor": 12.8}, {"step": "CO* + O* → CO2*", "times": "6", "rev-vdW-DF2": [0.99, 1.53, -3.2, -0.3, 1.6], "r²SCAN+rVV10": [1.0, 1.62, -4.2, -1.2, 0.9], "optB88-vdW": [0.97, 1.52, -3.1, -0.3, 1.7], "RPBE": [0.99, 1.55, -3.4, -0.5, 1.5], "bonds_at_the_saddle": "O–C 1.83 Å", "log10_prefactor": 13.1}, {"step": "CO2* → CO2(g)", "times": "6", "rev-vdW-DF2": [1.19, 1.19, 3.8, 6.0, 7.5], "r²SCAN+rVV10": [1.48, 1.48, 0.7, 3.4, 5.3], "optB88-vdW": [1.13, 1.13, 4.4, 6.5, 7.9], "RPBE": [13.0, 13.1, 13.1], "log10_prefactor": 16.4}]}, {"dose": "H2", "sum": "5 H2(g) + 5 O* → 5 H2O(g)", "steps": [{"step": "H2(g) → H2*", "times": "5", "rev-vdW-DF2": [-0.61, 0.0, 5.8, 5.7, 5.7], "r²SCAN+rVV10": [-0.76, 0.0, 5.8, 5.7, 5.7], "optB88-vdW": [-0.55, 0.0, 5.8, 5.7, 5.7], "RPBE": [-0.41, 0.0, 5.8, 5.7, 5.7]}, {"step": "H2* → 2 H*, with no saddle by assumption", "times": "5", "note": "Many starts of H2* fell apart as they relaxed on the learned potential PET-MAD, so the simulation lets it split and rejoin with no saddle, beside any path that has one. DFT didn't test that.", "reaction_energy_eV": {"rev-vdW-DF2": -0.68, "r²SCAN+rVV10": -0.75, "optB88-vdW": -0.67, "RPBE": -0.64}}, {"step": "H* + O* → OH*", "times": "5", "rev-vdW-DF2": [0.39, 1.27, 0.4, 2.7, 4.3], "r²SCAN+rVV10": [0.43, 1.38, -0.8, 1.6, 3.4], "optB88-vdW": [0.38, 1.32, -0.2, 2.2, 3.9], "RPBE": [0.34, 1.34, -0.4, 2.0, 3.7], "bonds_at_the_saddle": "O–H 1.42 Å", "log10_prefactor": 13.8}, {"step": "OH* + H* → H2O*", "times": "5", "rev-vdW-DF2": [0.83, 1.33, -0.3, 2.0, 3.7], "r²SCAN+rVV10": [0.91, 1.45, -1.6, 1.0, 2.8], "optB88-vdW": [0.84, 1.39, -0.9, 1.5, 3.3], "RPBE": [0.77, 1.46, -1.8, 0.8, 2.7], "bonds_at_the_saddle": "O–H 1.33 Å", "log10_prefactor": 13.7}, {"step": "H2O* → H2O(g)", "times": "5", "rev-vdW-DF2": [0.84, 0.84, 6.6, 8.0, 9.0], "r²SCAN+rVV10": [1.0, 1.0, 4.9, 6.6, 7.8], "optB88-vdW": [0.83, 0.83, 6.7, 8.1, 9.0], "RPBE": [0.41, 0.41, 11.2, 11.8, 12.2], "log10_prefactor": 15.4}]}]}, "competing_reactions": {"fastest_steps_of_each_reactant_and_ligand": {"Ru(dmbd)(CO)3*": [{"step": "Ru(dmbd)(CO)3* → Ru(dmbd)(CO)2* + CO*", "rev-vdW-DF2": [-1.1, 0.03, 12.4, 12.3, 12.3], "r²SCAN+rVV10": [-1.21, 0.0, 13.0, 12.9, 12.8], "optB88-vdW": [-1.04, 0.09, 11.7, 11.7, 11.8], "RPBE": [-1.01, 0.25, 10.0, 10.4, 10.6], "bonds_at_the_saddle": "Ru–O 2.57 Å", "log10_prefactor": 12.6}, {"step": "Ru(dmbd)(CO)3* → Ru(CH3C(CH2)C(CH2)CH2)(CO)3* + H*", "values": "as above"}, {"step": "Ru(dmbd)(CO)3* → Ru(CH3C(CH)C(CH2)CH3)(CO)3* + H*", "rev-vdW-DF2": [-0.71, 0.59, 8.2, 9.1, 9.8], "r²SCAN+rVV10": [-0.71, 0.62, 8.0, 8.9, 9.6], "optB88-vdW": [-0.64, 0.63, 7.9, 8.8, 9.5], "RPBE": [-0.88, 0.6, 8.2, 9.1, 9.7], "bonds_at_the_saddle": "C–H 1.69 Å", "log10_prefactor": 14.4}, {"step": "Ru(dmbd)(CO)3* → Ru(dmbd)(CO)3(g)", "rev-vdW-DF2": [4.85, 4.85, -32.1, -23.0, -16.7], "r²SCAN+rVV10": [5.6, 5.6, -40.0, -29.6, -22.3], "optB88-vdW": [4.67, 4.67, -30.2, -21.5, -15.4], "RPBE": [1.89, 1.89, -0.5, 3.0, 5.5], "log10_prefactor": 19.6}], "O3*": [{"step": "O3* → O2* + O*, with no saddle by assumption", "values": "as above"}, {"step": "O3* → O2* + O*", "note": "Its lowest proposed path had no saddle. Any further barrier is the height of a pose on that path over the lowest one. In DFT further bonds parted beyond its top.", "rev-vdW-DF2": [-3.34, 10.1, 10.5, 10.7], "r²SCAN+rVV10": [-3.54, 10.0, 10.4, 10.7], "optB88-vdW": [-3.36, 0.18, 10.1, 10.5, 10.7], "RPBE": [-3.2, 0.33, 8.5, 9.2, 9.6], "log10_prefactor": 12.1}, {"step": "O3* → O3(g)", "rev-vdW-DF2": [4.0, 4.0, -26.2, -18.9, -13.8], "r²SCAN+rVV10": [4.37, 4.37, -30.1, -22.1, -16.5], "optB88-vdW": [4.08, 4.08, -27.0, -19.5, -14.3], "RPBE": [3.33, 3.33, -19.0, -13.0, -8.7], "log10_prefactor": 16.3}], "H2*": [{"step": "H2* → 2 H*, with no saddle by assumption", "values": "as above"}, {"step": "H2* → 2 H*", "rev-vdW-DF2": [-0.68, 0.11, 12.3, 12.5, 12.6], "r²SCAN+rVV10": [-0.75, 0.07, 12.7, 12.8, 12.8], "optB88-vdW": [-0.67, 0.12, 12.1, 12.3, 12.4], "RPBE": [-0.64, 0.13, 12.1, 12.2, 12.4], "bonds_at_the_saddle": "H–H 1.23 Å", "log10_prefactor": 13.4}, {"step": "H2* → H2(g)", "values": "as above"}], "dmbd*": [{"step": "dmbd* → CH3C(CH2)C(CH2)CH2* + H*", "rev-vdW-DF2": [-0.21, 0.55, 8.1, 8.9, 9.5], "r²SCAN+rVV10": [-0.3, 0.54, 8.2, 9.0, 9.5], "optB88-vdW": [-0.1, 0.65, 7.1, 8.0, 8.7], "RPBE": [0.02, 0.72, 6.3, 7.4, 8.2], "bonds_at_the_saddle": "C–H 1.47 Å", "log10_prefactor": 13.7}, {"step": "dmbd* → CH3C(CH)C(CH2)CH3* + H*", "rev-vdW-DF2": [0.17, 0.86, 5.5, 6.8, 7.8], "r²SCAN+rVV10": [0.1, 0.91, 4.9, 6.4, 7.4], "optB88-vdW": [0.36, 0.9, 5.0, 6.4, 7.5], "RPBE": [0.52, 0.88, 5.3, 6.7, 7.7], "bonds_at_the_saddle": "C–H 1.75 Å", "log10_prefactor": 14.4}, {"step": "dmbd* + O* → CH3C(CH)C(CH2)CH3* + OH*", "rev-vdW-DF2": [0.56, 1.76, -4.1, -1.2, 0.8], "r²SCAN+rVV10": [0.53, 1.86, -5.2, -2.1, 0.0], "optB88-vdW": [0.73, 1.95, -6.1, -2.9, -0.6], "RPBE": [0.86, 2.14, -8.2, -4.6, -2.1], "bonds_at_the_saddle": "C–H 1.43 Å, H–O 1.23 Å", "log10_prefactor": 14.2}, {"step": "dmbd* → dmbd(g)", "rev-vdW-DF2": [3.17, 3.17, -15.5, -9.7, -5.7], "r²SCAN+rVV10": [3.59, 3.59, -20.0, -13.4, -8.8], "optB88-vdW": [3.1, 3.1, -14.8, -9.1, -5.1], "RPBE": [1.66, 1.66, 0.5, 3.5, 5.6], "log10_prefactor": 18.2}], "CO*": [{"step": "CO* → C* + O*", "rev-vdW-DF2": [-0.33, 0.89, 3.5, 5.1, 6.2], "r²SCAN+rVV10": [-0.4, 0.94, 3.0, 4.7, 5.9], "optB88-vdW": [-0.28, 0.9, 3.3, 5.0, 6.1], "RPBE": [-0.35, 0.93, 3.1, 4.8, 6.0], "bonds_at_the_saddle": "C–O 1.93 Å", "log10_prefactor": 13.0}, {"step": "CO* → CO(g)", "values": "as above"}]}, "the_precursor_alone": {"about": "One dose and purge of the precursor on the clean face at 400 °C, in rev-vdW-DF2's simulation.", "gases_given_off_less_taken_up_per_nm2": {"H2(g)": 15, "CO(g)": 9.8, "Ru(dmbd)(CO)3(g)": -3.3, "dmbd(g)": 0.33, "CO2(g)": 0.026}, "left_on_each_nm2": {"C2*": 8.9}, "one_of_its_routes": "Ru(dmbd)(CO)3(g) → Ru(s) + 3 CO(g) + 5 H2(g) + 3 C2*", "steps": [{"step": "Ru(dmbd)(CO)3(g) → Ru(dmbd)(CO)3*", "values": "as above"}, {"step": "Ru(dmbd)(CO)3* → Ru(dmbd)(CO)2* + CO*", "values": "as above"}, {"step": "Ru(dmbd)(CO)2* → Ru(dmbd)(CO)* + CO*", "note": "Its lowest proposed path had no saddle. Any further barrier is the height of a pose on that path over the lowest one.", "rev-vdW-DF2": [-0.12, 0.0, 12.9, 12.9, 12.9], "r²SCAN+rVV10": [-0.16, 0.04, 12.4, 12.5, 12.6], "optB88-vdW": [-0.01, 0.0, 12.3, 12.3, 12.4], "RPBE": [0.04, 0.04, 11.8, 11.9, 12.0], "log10_prefactor": 12.9}, {"step": "Ru(dmbd)(CO)* → Ru(dmbd)* + CO*", "rev-vdW-DF2": [-0.14, 0.27, 10.6, 11.1, 11.5], "r²SCAN+rVV10": [-0.17, 0.29, 10.4, 11.0, 11.4], "optB88-vdW": [-0.08, 0.25, 10.8, 11.3, 11.7], "RPBE": [0.06, 0.16, 11.8, 12.1, 12.4], "bonds_at_the_saddle": "Ru–C 2.84 Å", "log10_prefactor": 13.5}, {"step": "Ru(dmbd)* → Ru(CH3C(CH2)C(CH2)CH2)* + H*", "rev-vdW-DF2": [-0.6, 0.38, 10.0, 10.5, 10.9], "r²SCAN+rVV10": [-0.65, 0.41, 9.7, 10.3, 10.7], "optB88-vdW": [-0.56, 0.49, 8.9, 9.6, 10.1], "RPBE": [-0.5, 0.44, 9.4, 10.0, 10.5], "bonds_at_the_saddle": "C–H 1.57 Å", "log10_prefactor": 13.9}, {"step": "Ru(CH3C(CH2)C(CH2)CH2)* → Ru* + CH3C(CH2)C(CH2)CH2*", "rev-vdW-DF2": [0.2, 0.78, 5.5, 6.9, 7.9], "r²SCAN+rVV10": [0.2, 0.82, 5.1, 6.6, 7.6], "optB88-vdW": [0.23, 0.85, 4.8, 6.3, 7.4], "RPBE": [0.23, 0.9, 4.3, 5.9, 7.0], "bonds_at_the_saddle": "Ru–C 3.06 Å", "log10_prefactor": 13.8}, {"step": "CH3C(CH2)C(CH2)CH2* → CH3C(CH)C(CH2)CH2* + H*", "values": "as above"}, {"step": "CH3C(CH)C(CH2)CH2* → CH3C(C)C(CH2)CH2* + H*", "values": "as above"}, {"step": "CH3C(C)C(CH2)CH2* → CH3C(C)C(CH)CH2* + H*", "values": "as above"}, {"step": "CH3C(C)C(CH)CH2* → CH3C(C)C(C)CH2* + H*", "values": "as above"}, {"step": "CH3C(C)C(C)CH2* → CH2C(C)C(C)CH2* + H*", "values": "as above"}, {"step": "CH2C(C)C(C)CH2* → 2 CH2CC*", "values": "as above"}, {"step": "CH2CC* → CHCC* + H*", "times": "2", "values": "as above"}, {"step": "CHCC* → C2* + CH*", "times": "2", "values": "as above"}, {"step": "CO* → CO(g)", "times": "3", "values": "as above"}, {"step": "CH* → C* + H*", "times": "2", "values": "as above"}, {"step": "2 C* → C2*", "values": "as above"}, {"step": "2 H* → H2*, with no saddle by assumption", "times": "5", "values": "as above"}, {"step": "H2* → H2(g)", "times": "5", "values": "as above"}, {"step": "Ru* → Ru(s)", "values": "as above"}]}, "by_thermodynamics": {"about": "Each reactant's most favourable overall reaction by itself or with the film, whatever its rate, among the calculated solids and this network's gases, by rev-vdW-DF2's free energy at 300 °C.", "Ru(dmbd)(CO)3": {"reaction": "Ru(dmbd)(CO)3(g) → Ru(s) + 5 C(s) + 3/2 CO2(g) + 5/2 CH4(g)", "electronic energy, and free energy at 200, 300 and 400 °C with each gas at 1 bar, in eV": {"rev-vdW-DF2": [-3.3, -4.96, -5.27, -5.58], "r²SCAN+rVV10": [-3.36, -5.02, -5.33, -5.63], "optB88-vdW": [-3.24, -4.9, -5.21, -5.51], "RPBE": [-2.76, -4.42, -4.73, -5.03]}, "agreement": "The functionals agree on the sign at 300 °C, where they differ by up to 0.60 eV, or 12% of its mean size."}, "O3": {"reaction": "3/2 Ru(s) + O3(g) → 3/2 RuO2(s)", "electronic energy, and free energy at 200, 300 and 400 °C with each gas at 1 bar, in eV": {"rev-vdW-DF2": [-6.59, -5.51, -5.3, -5.09], "r²SCAN+rVV10": [-7.4, -6.32, -6.11, -5.9], "optB88-vdW": [-7.05, -5.96, -5.75, -5.54], "RPBE": [-5.23, -4.15, -3.94, -3.73]}, "agreement": "The functionals agree on the sign at 300 °C, where they differ by up to 2.17 eV, or 41% of its mean size."}, "H2": "none"}, "decomposition_in_the_gas": {"method": "Single points in Gaussian bases in our DFT code, on PBE0-D3(BJ) structures, for the single steps that a search with the learned potential OrbMol-v2 found likeliest. Saddles have transition-state theory's rates, and bonds that break without one a ceiling, from rejoining at every collision. The rates are for 10 Pa of the vapour in 100 Pa of N2, and are forward ones alone, so less is lost where the products rejoin. Surfaces, chains and routes of several steps aren't counted, and can be far faster. Against 5 measured rates of silanes' and aluminium alkyls' eliminations at high pressure, the rates were off by a mean factor of 18.1 in ωB97M-V, 19.8 in PBE0-D3(BJ) and 86.0 in r²SCAN-D4. As free-energy barriers, in ωB97M-V, 8 differences between them of over 0.2 eV (0.68 on average) were 29% off, and 100% had the right sign. So ωB97M-V missed our pass mark (tenfold, with differences under 50% off and 85% right in sign). No transition metal's rate was checked, nor the slowing at low pressure. These rates aren't in the simulation.", "Ru(dmbd)(CO)3": {"fastest_at_400_°C": "Ru(dmbd)(CO)3 → Ru(dmbd)(CO)2 + CO", "log10 of a ceiling on the calculated channels' forward rate per second at 200, 300 and 400 °C": {"ωB97M-V": [0.7, 3.8, 5.8], "PBE0-D3(BJ)": [-1.4, 2.1, 4.5], "r²SCAN-D4": [-1.9, 1.7, 4.2], "ωB97M(2)": [-1.0, 2.4, 4.8], "CCSD(T)": [0.2, 3.4, 5.5]}}, "O3": {"fastest_at_400_°C": "O3 → O2 + O", "log10 of a ceiling on the calculated channels' forward rate per second at 200, 300 and 400 °C": {"ωB97M-V": [0.5, 1.8, 2.7], "PBE0-D3(BJ)": [0.5, 1.8, 2.7], "r²SCAN-D4": [-1.4, 0.2, 1.4], "ωB97M(2)": [0.3, 1.6, 2.5], "CCSD(T)": [-1.6, 0.1, 1.3]}}, "H2": {"fastest_at_400_°C": "H2 → 2 H", "log10 of a ceiling on the calculated channels' forward rate per second at 200, 300 and 400 °C": {"ωB97M-V": [-39.8, -31.6, -25.8], "PBE0-D3(BJ)": [-38.0, -30.1, -24.5], "r²SCAN-D4": [-39.4, -31.3, -25.6], "ωB97M(2)": [-39.8, -31.6, -25.8], "CCSD(T)": [-40.2, -31.9, -26.1]}}}}, "simulated_growth": {"about": "Simulated every 25 °C. Growth is the metal's atoms a nm² in the last cycle, and counts from 0.15. It's unlimited, as in chemical vapour deposition, if it's over 30 or if a dose of the precursor by itself still deposits over a quarter as much after 200 to 1,900 s of it, on the shared steps, which lack any traps or routes that this cycle's add. That deposit may then still be changing, by tenfold or more. What one reactant deposits otherwise is named at about that share, and etching is a net loss of the metal. Such rates assume an endless supply of gas. Self-limited growth needn't be saturated, since the cycle may clear the residues that stop a reactant by itself. A window is where growth is self-limited, the metal's share of the deposit is within 9 at.% of the film's, the precursor doesn't go on depositing with its residues, and no foreign solid is named. One is named only if it's favoured at the end of every dose (in unlimited growth, of the precursor's), among the elements and the incomplete set of compounds, nearly all binary, that were calculated. The face also has to hold over one atom a nm² of each of its foreign elements, even if only in whole ligands, so a solid may be favoured within a window too. Of several, the one that gains most for each of its atoms is named, though another may be more stable. Where the cycles swing, and no solid passes that test in all of them, one that passes it in over half of them is named. All four functionals put every checked deposition from a halide, a carbonyl or RuO4 too far uphill, by about half of its enthalpy's mean size, so a lack of growth, or etching, may be false even where they agree.", "doubt": "In the model all sites are alike, and each fragment and top has the best place that was found, so on this face every site can act as the step's edge, and the terraces have no paths of their own. As the precursor lands, a ligand already lets go of much of its hold on the metal, so its binding includes that, and its first barriers aren't those of the whole molecule. Whether a search finds such a form is partly chance, and can make similar precursors' binding differ by over 2 eV. The precursor's carbon has no sink in the model's main runs, so any that stays shuts the face, and limits the growth by assumption. A lack of deposition by the precursor alone, or a window's upper end, is therefore no sign that it's stable. In the other limit, if its carbon can also become graphite with no barrier, which may be too easy, the precursor alone first goes on depositing at 200 °C in rev-vdW-DF2. Only bare C atoms and chains become graphite, so any other fragments can jam the face, and delay that by over 100 K. RuO2 or RuO3 leaves as fast as its vapour pressure in the model allows at 550 to 650 °C in rev-vdW-DF2; 600 to 650 °C in r²SCAN+rVV10; 525 to 650 °C in optB88-vdW; 400 to 600 °C in RPBE. That rate is an upper bound, and the pressure can be several powers of ten off, so any etching, onset or end of growth there is unsure. At 150 °C in rev-vdW-DF2; 175 °C in optB88-vdW the cycles don't settle, but swing, and their mean is given. Such swings need the model's uniform layer, and may not be real. Up to 400 °C the film is etched as RuO4 in only some functionals (275 to 400 °C in RPBE), so that may be their error.", "rev-vdW-DF2": {"outcomes": {"50 to 75 °C": "no growth of Ru", "100 °C": "self-limited growth", "125 °C": "no growth of Ru", "150 to 475 °C": "self-limited growth", "500 to 650 °C": "etching"}, "°C": [100, 150, 200, 250, 300, 350, 400], "Ru in a cycle": [3.7, 1.4, 3.6, 3.2, 3.2, 3.1, 3.1], "Ru from the precursor alone, with no sink for its carbon": [0, 0, 0, 0, 0, 0, 0], "Ru from the precursor alone, if its residues can form solids, and its carbon graphite, with no barrier": [0, 0, 1.8, 4.0, 19, 190, 1700], "where_the_layer_swings_from_cycle_to_cycle_so_that_the_last_ones'_mean_is_given": "150 °C", "C left in broken ligands by its first dose": [18, 18, 18, 18, 18, 18, 18], "at_75_°C_where_the_cycles_give_no_growth": {"left_on_each_nm2": {"H*": 6.0, "O*": 3.0, "CH3CC*": 2.6, "CHCC*": 2.5}, "most_limiting_step": "H* + O* → OH*, in the dose and purge of H2. Its barrier on the bare face is 1.27 eV. Made ten times faster both ways, it raises the growth a few cycles later from 5.5e-05 to 0.049, the most of 2 tried that pile up no residue. Over the last 20 of 200 more cycles the mean growth is 0.049 with that haste, and 1.8e-05 without."}}, "r²SCAN+rVV10": {"outcomes": {"50 to 100 °C": "no growth of Ru", "125 to 500 °C": "self-limited growth", "525 to 650 °C": "etching"}, "°C": [100, 150, 200, 250, 300, 350, 400], "Ru in a cycle": [0, 18, 9.0, 4.5, 3.9, 3.1, 3.0], "Ru from the precursor alone, with no sink for its carbon": [0, 0, 0, 0, 0, 0, 0], "Ru from the precursor alone, if its residues can form solids, and its carbon graphite, with no barrier": [0, 0, 0.012, 4.7, 7.0, 30, 240], "earlier_cycles_that_did_grow_where_the_last_doesn't,_if_ten_or_more": {"75 °C": 12}, "C left in broken ligands by its first dose": [9.9, 18, 18, 18, 18, 18, 18], "at_100_°C_where_the_cycles_give_no_growth": {"left_on_each_nm2": {"H*": 6.0, "CH3CC*": 3.5, "O*": 3.0, "CHCC*": 1.9}, "most_limiting_step": "H* + O* → OH*, in the dose and purge of H2. Its barrier on the bare face is 1.38 eV. Made ten times faster both ways, it raises the growth a few cycles later from 0.0012 to 0.078, the most of 17 tried that pile up no residue. Over the last 20 of 200 more cycles the mean growth is 0.078 with that haste, and 0.0012 without."}}, "optB88-vdW": {"outcomes": {"50 to 100 °C": "no growth of Ru", "125 °C": "self-limited growth", "150 °C": "no growth of Ru", "175 to 500 °C": "self-limited growth", "525 to 650 °C": "etching"}, "°C": [100, 150, 200, 250, 300, 350, 400], "Ru in a cycle": [0, 0.011, 3.9, 3.9, 5.6, 5.7, 4.6], "Ru from the precursor alone, with no sink for its carbon": [0, 0, 0, 0, 0, 0, 0], "Ru from the precursor alone, if its residues can form solids, and its carbon graphite, with no barrier": [0, 0, 2.0, 4.2, 17, 170, 1500], "earlier_cycles_that_did_grow_where_the_last_doesn't,_if_ten_or_more": {"50 °C": 16}, "where_the_layer_swings_from_cycle_to_cycle_so_that_the_last_ones'_mean_is_given": "175 °C", "C left in broken ligands by its first dose": [11, 18, 17, 17, 18, 18, 18], "at_100_°C_where_the_cycles_give_no_growth": {"left_on_each_nm2": {"H*": 4.8, "CHCC*": 3.8, "O*": 3.2, "CH3CC*": 1.3}, "most_limiting_step": "H* + O* → OH*, in the dose and purge of H2. Its barrier on the bare face is 1.32 eV. Made ten times faster both ways, it raises the growth a few cycles later from 4.2e-05 to 0.019, the most of 3 tried that pile up no residue. Over the last 20 of 200 more cycles the mean growth is 0.019 with that haste, and 1.9e-05 without."}}, "RPBE": {"outcomes": {"50 to 250 °C": "self-limited growth", "275 to 650 °C": "etching"}, "°C": [100, 150, 200, 250, 300, 350, 400], "Ru in a cycle": [26, 28, 5.8, 2.9, -170, -2800, -22000], "Ru from the precursor alone, with no sink for its carbon": [0, 0, 0, 0, 0, 0, 0], "Ru from the precursor alone, if its residues can form solids, and its carbon graphite, with no barrier": [0, 0, 3.1, 7.4, 66, 980, 3900], "still_changing_in_the_last_cycle": "50 to 75 °C", "C left in broken ligands by its first dose": [14, 17, 17, 17, 17, 16, 13]}, "rev-vdW-DF2, if every adsorbate crowds every other": {"50 to 100 °C": "no growth of Ru, with solid RuO2 favoured", "125 to 150 °C": "no growth of Ru, with solid C favoured", "175 °C": "no growth of Ru, with solid RuO2 favoured", "200 to 225 °C": "self-limited growth, with solid C favoured", "250 to 475 °C": "self-limited growth", "500 to 650 °C": "etching"}}, "one_simulated_cycle": {"about": "Cycle 3 of rev-vdW-DF2's simulation at 275 °C, on each nm². Only the largest amounts are given.", "doses": [{"dose": "Ru(dmbd)(CO)3", "gases_given_off_less_taken_up": {"H2(g)": 15, "CO(g)": 10, "Ru(dmbd)(CO)3(g)": -3.2, "dmbd(g)": 0.12}, "left_after_its_purge": {"C2*": 8.7}}, {"dose": "O3", "gases_given_off_less_taken_up": {"O2(g)": 24000000, "O3(g)": -16000000, "CO2(g)": 18, "H2O(g)": 0.014, "CO(g)": 0.0071}, "left_after_its_purge": {"O*": 16}}, {"dose": "H2", "gases_given_off_less_taken_up": {"H2(g)": -15, "H2O(g)": 15}, "left_after_its_purge": {"O*": 0.95}}]}, "simulated_window_up_to_400_°C": {"rev-vdW-DF2": "100 and 150 to 400 °C", "r²SCAN+rVV10": "125 to 400 °C", "optB88-vdW": "125 and 175 to 400 °C", "RPBE": "50 to 250 °C", "agreement": "All have one, and share 175 to 250 °C.", "rev-vdW-DF2, if every adsorbate crowds every other": "250 to 400 °C", "what the precursor's own deposition leaves of each window if its carbon can also become graphite with no barrier": {"rev-vdW-DF2": "100 and 150 to 175 °C", "r²SCAN+rVV10": "125 to 225 °C", "optB88-vdW": "125 and 175 °C", "RPBE": "50 to 175 °C"}, "caveat": "Within rev-vdW-DF2's window, a long dose of the precursor by itself favours solid C. It might go on decomposing on that solid, which the model can't show, so a real window may end far lower.", "solids_within_a_cycle": "At 275 °C rev-vdW-DF2 favours solid C after Ru(dmbd)(CO)3, by 0.85 eV an atom; and RuO2 after O3, by 0.70 eV an atom. The model keeps such atoms on top, for another dose to remove, so a real film may be less pure, or that solid."}}